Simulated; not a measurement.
{"formula": "BaZn3ScGaO7", "space_group": "P6_3mc", "property": "Bader charges", "method": {"name": "r²SCAN, with Bader's analysis of the density", "program": "our DFT code", "known_error": "In our tests on over 100 crystals, our DFT code's and VASP's mean charges of an element differed by 0.01 e in the median, and by about 0.3 e at most, in perchlorates, where our DFT code's match a calculation with all the electrons."}, "notes": ["Sites are numbered by element in the order of the structure's list, and are given only where an element's atoms differ by 0.05 e or more.", "A Bader charge is not an oxidation state: in a salt it's usually smaller, and in an alloy it also counts how the atoms share the space.", "Our own script averages the atoms' charges, and gives any maximum of the density on a bond between two like atoms of a non-metal or metalloid to those atoms.", "The remaining notes are on the crystal's structure and ground state.", "The gap in r²SCAN is typically 20 to 30% too narrow, by our tests."], "values": {"mean_charges_e": {"Ba": 1.62, "Zn": 1.26, "Sc": 2.14, "Ga": 1.88, "O": -1.35}, "charges_of_unlike_sites_e": {"O1": -1.31, "O2": -1.36, "O3": -1.34}, "mean_basin_volumes_Å3": {"Ba": 24.3, "Zn": 10.2, "Sc": 8.5, "Ga": 8.5, "O": 13.7}}, "structure": {"cell": {"a": 6.202, "c": 10.072}, "sites": [["Ba", "2b", "1/3", "2/3", 0], ["Zn", "6c", 0.1729, 0.8271, 0.3213], ["Sc", "2b", "1/3", "2/3", 0.6409], ["Ga", "2a", 0, 0, 0.0724], ["O", "2a", 0, 0, 0.2562], ["O", "6c", 0.1643, 0.8357, 0.5163], ["O", "6c", 0.4914, 0.5086, 0.7579]], "relaxed_in": "r²SCAN", "starting_structure": "a calculated one from the Materials Project"}, "ground_state": {"method": "r²SCAN", "program": "our DFT code", "energy_above_hull_meV_per_atom": 0, "magnetic_order": "none"}, "run_times": {"this_property": ["Our DFT code, r²SCAN single point with Bader charges (26 atoms, 144 k-points): 50 s on 4 vCPUs (AMD EPYC)."]}}